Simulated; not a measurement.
{"formula": "CrU2N3", "space_group": "Immm", "property": "orbital make-up of the electronic states", "method": {"name": "r²SCAN, with Löwdin's projections of the states", "program": "our DFT code", "known_error": "In our tests on 61 crystals, our DFT code and VASP agreed within 0.05 eV on a centre and 1 point on a share nine times in ten, but another choice of orbitals often changes a share by 10 to 60% of itself, and typically moves a centre by 0.1 eV, or by 0.3 for an early metal's d and 0.7 for a metal's p."}, "notes": ["Our DFT code projects the states on free atoms' orbitals, made orthogonal by Löwdin's method, and our own script averages over energy, so counts and shares are approximate.", "A shell's centre is the mean energy of the middle 80% of its filled states, over all its element's atoms, and its marks are the means around their 10% and 90% points. Its count includes its share of the bonds, so a formally empty shell has one too.", "What a shell has below the lowest energy that is counted, as in the 2s bands of N, O and F, is left out, so its count can be short.", "Energies are from the Fermi level, and states are counted down to −12 eV. A shell may have gaps between its marks, so its centre is a mean and needn't be a level. Weight in a distant band can pull a mark far out, and the centre too.", "In reality the 5f states of U are much changed by spin–orbit coupling and by correlation, which are left out, so their figures are only a rough guide.", "Densities of states are of both spins, and are converged to about 5%, except beside narrow peaks and in dips. Those at the Fermi level are averaged over about 0.1 eV, so beside a steep edge they take in its tail.", "The rest of the states lies in shells that aren't named, such as most elements' outer s, or in no orbital, as between the atoms. Most metals' empty p shells aren't projected on, so their neighbours' counts and shares take in part of that weight.", "The d shell of U is wide enough to take in part of the neighbours' states, so its weight in the filled states and at the Fermi level can be too high.", "The remaining notes are on the crystal's structure and ground state.", "A partly filled 5f shell has several states in r²SCAN, and a calculation can end in one that is up to 0.1 eV per atom above the lowest, with another gap and another ranking of the magnetic orders. In our tests, r²SCAN's volumes for metals with moments on uranium ran from 4% too small to 7% too large. In our tests against measurement, r²SCAN bound U₂N₃ too strongly, by 0.12 to 0.15 eV per atom, though it had UN's formation energy right.", "DFT can miss strong correlation in the 5f bands of uranium, so the real states at the Fermi level may be quite different.", "r²SCAN can give a metal moments that are too large, or that the real one lacks, and can choose the wrong order.", "r²SCAN puts the magnetic metals Cr, Fe and Co too low in energy beside many of their compounds, so this crystal's energy above the hull may be too high."], "caution": "The crystal's structure or ground state is in some doubt; see the notes after the results.", "structure": {"cell": {"a": 3.329, "b": 3.798, "c": 12.313}, "sites": [["Cr", "2a", 0, 0, 0], ["U", "4i", 0, 0, 0.3536], ["N", "2d", 0.5, 0, 0.5], ["N", "4i", 0, 0, 0.168]], "relaxed_in": "r²SCAN", "starting_structure": "a calculated one from the Materials Project"}, "values": {"filled_shells": {"Cr 3d": {"electrons_per_atom": 4.5, "centre_eV": -2.55, "lower_mark_eV": -5.6, "upper_mark_eV": -0.8}, "U 6d": {"electrons_per_atom": 1.9, "centre_eV": -3.88, "lower_mark_eV": -6.0, "upper_mark_eV": -1.0}, "U 5f": {"electrons_per_atom": 2.8, "centre_eV": -1.29, "lower_mark_eV": -4.2, "upper_mark_eV": -0.2}, "N 2p": {"electrons_per_atom": 3.8, "centre_eV": -4.37, "lower_mark_eV": -6.1, "upper_mark_eV": -2.8}}, "states_at_the_fermi_level_per_eV_per_atom": 0.69, "mean_states_per_eV_per_atom_in_ranges_from_the_fermi_level": {"−1.5 to 0 eV": 0.74, "−0.3 to 0 eV": 0.62, "0 to 0.3 eV": 0.82, "0 to 1.5 eV": 1.55}, "shares_at_the_fermi_level_percent": {"U 5f": 70, "Cr 3d": 17, "U 6d": 6, "N 2p": 5, "the rest": 2}, "states_at_the_fermi_level_per_eV_per_atom_of_its_element": {"Cr 3d": 0.72, "U 6d": 0.13, "U 5f": 1.46, "N 2p": 0.065}}, "ground_state": {"method": "r²SCAN", "program": "our DFT code", "energy_above_hull_meV_per_atom": 27, "magnetic_order": "antiferromagnetic", "kind_of_order_is_decided_in_this_method": false}, "notes_on_the_results": {"notes": ["Within 1.5 eV of the Fermi level the density of states, per eV and atom and averaged over about 0.1 eV, is highest (2.54) at +1.30 eV. Within 1.5 eV of the Fermi level it is lowest (0.55) at −0.25 eV.", "The remaining notes are on the crystal's structure and ground state.", "The ground state's moments on uranium are the spins alone, without the orbital moments that spin–orbit coupling brings. The real moments on uranium, and their order, may be quite different, and in many such metals they vanish.", "The magnetic order is undecided, since the lowest states are too close to rank with confidence.", "In its magnetic order, a distortion strains the crystal by up to 0.6% and shifts atoms by up to 0.05 Å, which is averaged out in the structure that is given."]}, "run_times": {"this_property": ["Our DFT code, r²SCAN single point with density of states (12 atoms, 605 k-points, 3,600-point k-mesh for the density of states, spin-polarised): 95 s on 16 vCPUs (AMD EPYC)."]}}